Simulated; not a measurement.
{"formula": "Ca2PdCu3Sb4", "space_group": "P-4m2", "property": "electric field gradients and quadrupole couplings", "method": {"name": "r²SCAN", "program": "our DFT code", "known_error": "In our tests on 74 crystals, 83 quadrupole couplings of various elements lay typically 10% from the measured ones, and within 25% four times in five, though small ones can be far off."}, "notes": ["The gradients are for atoms at rest. Vzz is the tensor's principal value of largest size. A coupling is the size of eQVzz/h, for the isotope's tabulated quadrupole moment Q (Stone, IAEA, INDC(NDS)-0833, 2021). A site's number counts its element's sites in the structure's order.", "Spin–orbit coupling is left out, which can move the gradients at and beside Sb. In our tests it moved some heavy elements' by next to nothing, and Bi's in Bi₂Se₃ by over half.", "The gradient at Pd is what is left of large parts that cancel. In our repeats of gradients over 0.3 × 10²¹ V/m² that passed our other checks, our DFT code's and VASP's sizes differed by over a quarter at 3 of 36 sites of Pd and 12 of 55 of Pt."], "caution": "Some of these results are doubtful; see the notes after them.", "structure": {"cell": {"a": 4.492, "c": 10.805}, "sites": [["Ca", "2g", 0, 0.5, 0.2302], ["Pd", "1a", 0, 0, 0], ["Cu", "1b", 0.5, 0.5, 0], ["Cu", "2g", 0, 0.5, 0.6342], ["Sb", "1c", 0.5, 0.5, 0.5], ["Sb", "1d", 0, 0, 0.5], ["Sb", "2g", 0, 0.5, 0.8664]], "relaxed_in": "r²SCAN", "starting_structure": "a calculated one from the Alexandria database"}, "values": {"sites": {"Ca": {"Vzz_1e21_V_per_m2": 0.66, "asymmetry": 0.68, "isotope": "43Ca", "quadrupole_coupling_size_MHz": 0.65, "highest_NQR_line_MHz": 0.133}, "Pd": {"Vzz_1e21_V_per_m2": 0.42, "asymmetry": 0.0, "isotope": "105Pd", "quadrupole_coupling_size_MHz": 6.68, "highest_NQR_line_MHz": 2.01}, "Cu1": {"Vzz_1e21_V_per_m2": 0.15, "asymmetry": 0.0, "Vzz_axis": "along c", "isotope": "63Cu", "quadrupole_coupling_size_MHz": 0.803, "highest_NQR_line_MHz": 0.402}, "Cu2": {"Vzz_1e21_V_per_m2": -2.65, "asymmetry": 0.01, "Vzz_axis": "along c (towards a neighbouring Sb)", "isotope": "63Cu", "quadrupole_coupling_size_MHz": 14.1, "highest_NQR_line_MHz": 7.05}, "Sb1": {"Vzz_1e21_V_per_m2": -23.0, "asymmetry": 0.0, "isotope": "121Sb", "quadrupole_coupling_size_MHz": 302, "highest_NQR_line_MHz": 90.6}, "Sb2": {"Vzz_1e21_V_per_m2": -23.2, "asymmetry": 0.0, "isotope": "121Sb", "quadrupole_coupling_size_MHz": 305, "highest_NQR_line_MHz": 91.6}, "Sb3": {"Vzz_1e21_V_per_m2": -3.48, "asymmetry": 0.08, "isotope": "121Sb", "quadrupole_coupling_size_MHz": 45.7, "highest_NQR_line_MHz": 13.7}}}, "ground_state": {"method": "r²SCAN", "program": "our DFT code", "energy_above_hull_meV_per_atom": 82, "magnetic_order": "none"}, "notes_on_the_results": {"notes": ["At Cu1, a coarser mesh of k-points changes the gradient by 18%.", "By Löwdin's projections, Cu1's d orbitals hold 9.78 electrons, and dxy + dx²−y² − (dxz + dyz)/2 − dz² is +0.02, with z along the axis of Vzz; Cu2's d orbitals hold 9.76 electrons, and dxy + dx²−y² − (dxz + dyz)/2 − dz² is 0.00, with z along the axis of Vzz. These counts move charge from anions to cations, so they compare only between sites with like neighbours, and to about 0.03 electron. A positive imbalance makes Vzz more positive, but uneven p orbitals, which aren't counted, often outweigh it.", "At Ca, Pd, Sb1, Sb2 and Sb3, a coarser mesh of k-points may change the gradient by up to a quarter, or by 0.04 × 10²¹ V/m² where it is small."]}, "run_times": {"this_property": ["Our DFT code, r²SCAN single point with electric field gradients (10 atoms, 1,800 k-points): 39 s on 16 vCPUs (AMD EPYC).", "Our DFT code, r²SCAN single point with electric field gradients (10 atoms, 784 k-points): 41 s on 4 vCPUs (AMD EPYC).", "Our DFT code, r²SCAN single point (10 atoms, 384 k-points): 30 s on 4 vCPUs (AMD EPYC).", "Together these used 15 vCPU-minutes."]}}